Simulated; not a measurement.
{"formula": "ZnC2O4N4H6", "space_group": "Pc", "property": "spin–orbit splittings at the band edges", "method": {"name": "r²SCAN with spin–orbit coupling", "program": "dft", "known_error": "In our tests on 11 semiconductors with no atom heavier than tellurium, r²SCAN's split-off energies were typically 5% under the measured ones (in Carrier and Wei, arXiv:cond-mat/0403409), while its gaps are usually too narrow, and its spin splittings have had only one test against measurement (Sakano et al., arXiv:1205.3005)."}, "notes": ["The bands, and so the gap, were made self-consistent with spin–orbit coupling, with no atom moved.", "Coordinates of k are in the reciprocal axes of the conventional cell.", "The remaining notes are on the crystal's structure and ground state.", "The gap in r²SCAN+rVV10 is typically 20 to 30% too narrow, by our tests."], "structure": {"cell": {"a": 6.518, "b": 5.007, "c": 8.949, "beta": 108.02}, "sites": [["Zn", "2a", -0.0094, 0.2176, 0.005], ["C", "2a", 0.1756, 0.1063, 0.325], ["C", "2a", 0.6937, 0.39, 0.7241], ["O", "2a", 0.0279, 0.0092, 0.2106], ["O", "2a", 0.236, 0.0008, 0.4616], ["O", "2a", 0.603, 0.4956, 0.0956], ["O", "2a", 0.8584, 0.4817, 0.8302], ["N", "2a", 0.1935, 0.4741, 0.1624], ["N", "2a", 0.2816, 0.3298, 0.3028], ["N", "2a", 0.6017, 0.1583, 0.7565], ["N", "2a", 0.713, 0.01, 0.8905], ["H", "2a", 0.1211, 0.3549, 0.6843], ["H", "2a", 0.3175, 0.4777, 0.6198], ["H", "2a", 0.3854, 0.4229, 0.398], ["H", "2a", 0.4932, 0.0611, 0.6664], ["H", "2a", 0.6165, 0.0125, 0.4599], ["H", "2a", 0.7542, 0.1749, 0.3588]], "relaxed_in": "r²SCAN+rVV10", "starting_structure": "a measured one from the Crystallography Open Database"}, "values": {"r²SCAN_gap_without_the_coupling_eV": 5.6, "r²SCAN_gap_with_the_coupling_eV": 5.59, "valence_top_at": "zone-boundary point k = (0.5, 0, 0)", "conduction_bottom_at": "near k = (0.04, 0, −0.33)", "valence_spin_splitting_meV": 0, "valence_spin_splitting_coefficient_α_eV_Å": "under 0.05", "conduction_spin_splitting_meV": 0}, "ground_state": {"method": "r²SCAN+rVV10", "program": "dft", "energy_above_hull_meV_per_atom": 122, "magnetic_order": "none"}, "notes_on_the_results": {"notes": ["Without the coupling, neither edge is a threefold level that lies clear of the other bands, so no split-off energy is given.", "Spins at the valence edge: the band's two branches lie within 1 meV of each other. Near the zone-boundary point k = (0.5, 0, 0) they have no splitting that is linear in k, or one with a coefficient under 0.05 eV Å. The fit gives about 0.005, which is too small to be resolved here.", "Spins at the conduction edge: the band's two branches lie within 1 meV of each other. The edge lies 0.142 Å⁻¹ from the zone-boundary point k = (0, 0, 0.5), where time reversal makes them meet, and 41 meV lower than the band there. That is more than the splitting, so the edge has been moved by something else, and no linear coefficient describes it.", "The remaining notes are on the crystal's structure and ground state.", "Its volume ends 6% smaller than in the measured structure from which it began. The calculation leaves out thermal and zero-point expansion."]}, "run_times": {"this_property": ["r²SCAN single point (34 atoms, 36 k-points): 21 s on 4 vCPUs (AMD EPYC).", "r²SCAN single point (34 atoms, 150 k-points): 13 s on 16 vCPUs (AMD EPYC).", "r²SCAN single point with band energies, 3 runs (34 atoms, 36 k-points): from 8 s (bands at 22 k-points) to 19 s (bands at 98 k-points) on 16 vCPUs (AMD EPYC), summing to 40 s.", "r²SCAN+SOC single point with band energies (34 atoms, 36 k-points, with a search for the band edges over many further k-points): 91 s on 16 vCPUs (AMD EPYC).", "Together these used 40 vCPU-minutes."]}}